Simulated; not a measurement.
{"film": "amorphous In–Ga–Zn oxide (In:Ga:Zn = 1:1:4)", "atoms_in_a_cell": {"In": 12, "Ga": 12, "Zn": 48, "O": 84}, "method": "Plane-wave PAW calculations in our DFT code, on periodic amorphous cells of about 72 metal atoms, which a learned potential quenched and r²SCAN relaxed. The other methods are single points there, and the nuclei are at rest. DD-PBE0 has 1/ε∞ of exact exchange, and HISS is a double range-separated hybrid. DD-RSH-CAM has Thomas and Fermi's range here, counting the d shells, which isn't fitted to ε(q) as the published method's is. In the gaps that share is 0.272 and that range 1.29 Å⁻¹, while for ε∞ DD-PBE0's share is 1.11 over r²SCAN's ε∞ of the cell. The structures are from the one k-point (¼, ¼, ¼), and the levels and masses from a 2×2×2 mesh that includes Γ. Permittivities are by perturbation theory, with the field on a shifted 2×2×2 mesh. The middle of the smooth cutoff is at 540 eV, or 510 in the hybrids and 570 in TASK, and the ageing's trials were at 330.", "film's_making": "The film is modelled by 6 cubic, periodic and stoichiometric cells of 156 atoms, with no surface and no hydrogen of their own. A learned potential cooled each from a melt, at 10 K/ps from 1,900 to 700 K, at no pressure. 2 more of this film's cells were dropped for beginning to crystallise. r²SCAN relaxed the cells to zero pressure, though a cube keeps a shear stress of about 1 GPa, and aged them: it put a vacancy (neutral, and +2) or a proton at each O, or a hydride beside each metal atom, relaxed, undid that and relaxed again, and kept any form that was over 0.04 eV lower with no O–O or metal–metal bond. A wider search can still find lower ones. A sputtered or ALD film isn't made so, and its structure may differ.", "definitions": "The gap is from the highest filled level to the lowest empty one. The former is a localised tail state, so it isn't a Tauc gap. An edge's zero is the electrostatic potential within 0.5 Å of the O nuclei, less the free atom's, as a mean. It depends on the PAW datasets, so only changes between films in one method mean anything. Those aren't band offsets, since the zero moves with O's neighbours, as a core level does. The mass is the mean of three at the conduction band's minimum, with no carriers. The ions' part is harmonic and at fixed strain, and one soft mode can raise it greatly, so a film's is its cells' median. A metal atom is bonded to each O within 2.65 Å for In, 2.4 for Ga and 2.5 for Zn. The number of atoms that a state is spread over is the inverse of the sum of their shares' squares. Bragg strength is the mean of the three largest |⟨exp(ik·r)⟩|², and crystal-like atoms are counted by Steinhardt's q₆, each for the more ordered of the cations and the anions. A cell that passed 0.35 or 25% was dropped.", "known_errors": "In one cell of InGaZnO₄, Γ alone gave gaps within 0.05 eV (1.1%) of this mesh's in r²SCAN, TASK, HSE06, PBE0, DD-RSH-CAM and G₀W₀, and finer meshes raised r²SCAN's ε∞ by 0.4%. G₀W₀'s gap there, at Γ, was 21% wider from HSE06 than from r²SCAN. Before any ageing, eight cells of InGaZnO₄ that were three times as large had mean gaps at Γ 11 ± 4% narrower in r²SCAN and 7 ± 2% in HSE06 than eight of this size (with standard errors). So the gap isn't converged in size, probably since a larger cell holds a deeper tail state. In r²SCAN those cells were 1.3 ± 0.8% denser, and their mean bonds 0.1 to 0.2% longer. For ten cells drawn at random across the films, r²SCAN in VASP (at 600 eV, with its own PAW datasets) gave gaps at Γ 1.2 to 2.7% narrower than our DFT code's, and pressures of 0.8 to 1.1 GPa, which our DFT code's stiffnesses turn into 0.8 to 1.2% more volume. With harder datasets, at 750 eV and Γ alone, one of them had −0.6 GPa.", "lab_check": "Against measured films, r²SCAN's densities of InGaZnO₄, In₂O₃ and Ga₂O₃ were 2.3% off and the peaks of six bond lengths 0.9% (root mean squares), within our bars of 5 and 2%. Ten measured gaps, of eight compositions from In:Ga:Zn 1:0:1 to Ga₂O₃, were compared with the nearest of ours. On average HSE06's were 21% too narrow, which misses our bar of 15%, r²SCAN's 56%, TASK's 25% and those of G₀W₀ on r²SCAN 6%, while HISS's were 8% too wide, DD-PBE0's 9% and DD-RSH-CAM's 34%. A measured gap is an extrapolated onset, which leaves out the tail states that set these. HSE06's changes with composition were off by 18% of the measured changes (0.14 eV), within our bar of 50%. With no bar set, for InGaZnO₄ and Ga₂O₃ the root of DD-PBE0's ε∞ was 3 to 5% under the refractive index at 620 to 980 nm, and that ε∞ with the ions' part was 1 and 10% over the static permittivity. The masses and edges weren't checked.", "cell": 5, "structure_in_r²SCAN": {"cube's_side_Å": 12.551, "positions_Å": ["In 5.086 3.009 11.556", "In 2.021 11.166 3.833", "In 6.982 0.216 11.920", "In 11.636 6.760 4.048", "In 3.003 10.824 10.249", "In 11.832 5.273 9.662", "In 6.987 5.948 0.636", "In 4.197 2.501 2.714", "In 9.810 9.012 9.022", "In 0.430 4.601 6.104", "In 0.461 8.779 10.603", "In 0.190 6.646 0.480", "Ga 6.792 8.225 7.589", "Ga 9.330 8.649 5.691", "Ga 11.819 1.714 6.392", "Ga 12.201 9.869 5.399", "Ga 4.897 3.846 8.276", "Ga 11.865 1.904 9.651", "Ga 6.960 2.943 2.051", "Ga 6.711 10.795 9.465", "Ga 4.749 0.143 5.054", "Ga 5.435 6.607 3.743", "Ga 2.039 1.524 11.104", "Ga 9.142 11.108 2.179", "Zn 9.791 6.979 11.409", "Zn 6.461 12.373 2.406", "Zn 3.767 0.027 0.784", "Zn 9.942 4.579 1.590", "Zn 0.187 7.671 7.468", "Zn 3.900 4.372 5.642", "Zn 2.096 3.279 0.842", "Zn 9.797 3.840 4.959", "Zn 7.242 0.510 6.983", "Zn 9.845 11.646 6.517", "Zn 8.050 5.531 9.564", "Zn 5.272 10.194 12.357", "Zn 9.970 7.728 1.662", "Zn 12.008 9.744 1.719", "Zn 7.378 2.333 9.826", "Zn 2.055 2.562 8.064", "Zn 6.797 8.217 10.912", "Zn 9.408 12.527 9.472", "Zn 8.887 0.872 4.255", "Zn 1.102 0.414 1.552", "Zn 11.677 12.349 3.842", "Zn 5.283 5.778 10.281", "Zn 3.951 5.755 0.848", "Zn 1.919 12.155 7.007", "Zn 9.562 3.109 11.350", "Zn 12.229 10.819 8.514", "Zn 3.393 7.950 11.420", "Zn 2.432 4.990 3.542", "Zn 9.290 1.240 1.064", "Zn 4.719 10.657 7.289", "Zn 8.803 10.182 12.074", "Zn 3.715 7.862 8.528", "Zn 12.074 3.028 12.525", "Zn 1.951 4.934 11.220", "Zn 9.278 3.005 7.865", "Zn 6.542 2.796 5.202", "Zn 1.866 1.625 4.788", "Zn 8.478 6.232 3.616", "Zn 9.944 6.065 7.520", "Zn 2.279 5.591 8.238", "Zn 4.733 0.597 8.901", "Zn 4.457 9.356 4.526", "Zn 1.845 10.175 0.672", "Zn 7.153 10.553 4.943", "Zn 2.169 7.506 5.317", "Zn 6.928 8.855 2.090", "Zn 7.156 5.348 6.447", "Zn 12.258 12.110 11.597", "O 3.918 2.311 8.485", "O 5.195 10.700 10.443", "O 11.152 2.316 8.002", "O 2.737 1.578 1.488", "O 2.913 12.450 5.287", "O 7.491 10.684 2.954", "O 4.910 0.536 3.290", "O 8.463 2.497 5.143", "O 10.042 9.671 1.502", "O 7.769 6.533 11.301", "O 5.306 5.054 12.101", "O 0.667 10.947 10.246", "O 0.588 1.413 12.303", "O 0.003 10.490 3.672", "O 12.470 6.775 10.950", "O 9.792 7.921 7.280", "O 6.126 11.837 8.086", "O 0.678 4.528 0.346", "O 3.334 11.708 8.282", "O 8.107 7.261 1.934", "O 2.461 8.753 9.798", "O 2.282 4.152 6.852", "O 2.531 6.460 12.286", "O 9.730 7.591 4.288", "O 5.782 8.454 3.632", "O 10.983 0.519 10.468", "O 3.210 4.372 1.963", "O 11.973 7.643 2.229", "O 5.255 10.927 5.376", "O 5.025 8.752 7.433", "O 5.764 1.263 10.494", "O 10.379 10.123 5.431", "O 9.861 8.928 11.084", "O 7.510 9.114 9.133", "O 2.966 3.130 4.379", "O 0.005 8.069 5.529", "O 0.456 10.898 6.728", "O 11.678 3.245 5.347", "O 3.060 0.058 11.418", "O 1.095 1.445 6.635", "O 11.973 8.830 8.787", "O 10.501 6.159 0.473", "O 8.142 1.910 11.796", "O 8.177 12.087 5.579", "O 5.602 11.940 0.682", "O 0.951 5.795 4.456", "O 5.689 1.282 6.092", "O 8.686 11.903 0.537", "O 7.578 9.036 6.094", "O 6.968 9.256 0.070", "O 8.785 3.754 9.663", "O 11.964 5.774 7.503", "O 3.408 9.733 12.194", "O 10.207 5.102 3.498", "O 5.554 2.387 0.933", "O 6.053 3.915 9.732", "O 0.119 11.421 0.794", "O 7.981 4.345 1.493", "O 7.149 6.475 8.031", "O 11.421 3.424 10.652", "O 5.381 6.442 1.905", "O 0.854 0.572 3.508", "O 10.043 12.545 2.873", "O 5.022 7.660 10.372", "O 7.799 1.331 2.405", "O 10.333 2.857 0.726", "O 0.587 8.785 0.163", "O 5.599 4.088 6.565", "O 8.035 11.522 10.515", "O 2.131 7.265 7.285", "O 5.906 3.420 3.501", "O 10.899 0.427 5.548", "O 4.131 5.506 8.720", "O 8.347 1.302 8.384", "O 9.982 6.304 9.537", "O 2.619 9.278 4.622", "O 6.914 5.956 4.642", "O 10.201 11.065 8.357", "O 3.798 6.130 4.588", "O 2.953 3.125 11.504", "O 1.254 4.594 9.492", "O 1.126 1.597 9.499", "O 9.044 4.607 6.715", "O 2.718 11.312 1.924"], "greatest_shear_stress_from_being_held_cubic_GPa": 0.6}, "network_in_r²SCAN": {"percent_of_atoms_by_their_number_of_bonds": {"In": {"4": 8, "5": 67, "6": 25}, "Ga": {"4": 100}, "Zn": {"3": 2, "4": 81, "5": 17}, "O": {"3": 32, "4": 68}}, "bonds'_quartiles_Å": {"In–O": [2.096, 2.138, 2.193], "Ga–O": [1.833, 1.848, 1.869], "Zn–O": [1.945, 1.995, 2.047]}, "percent_of_linked_polyhedra_that_share": {"a corner": 87, "an edge": 13, "a face": 0}, "radius_of_a_cell's_widest_void_to_the_nuclei_Å": 2.8, "Bragg_strength": 0.18, "percent_of_crystal-like_atoms": 3, "mean_Bader_charges_e": {"In": 1.92, "Ga": 1.92, "Zn": 1.3, "O": -1.29}}, "edge_states_in_HSE06": {"highest_filled": {"atoms_that_it_is_spread_over": 16, "percent_on": {"In": 1, "Ga": 0, "Zn": 19, "O": 80}}, "lowest_empty": {"atoms_that_it_is_spread_over": 132, "percent_on": {"In": 14, "Ga": 6, "Zn": 33, "O": 47}}}, "warnings_on_these_values": ["permittivities: soft_polar_mode"], "values": {"gap, in eV": {"r²SCAN": 1.16, "TASK": 2.12, "HSE06": 2.33, "HISS": 3.21, "DD-PBE0": 3.24, "DD-RSH-CAM": 4.11, "G₀W₀ on r²SCAN": 2.8}, "valence edge against a reference at the O atoms, in eV": {"r²SCAN": -9.99, "TASK": -10.49, "HSE06": -10.86, "HISS": -11.87, "DD-PBE0": -11.44, "DD-RSH-CAM": -12.34}, "conduction edge against a reference at the O atoms, in eV": {"r²SCAN": -8.83, "TASK": -8.37, "HSE06": -8.53, "HISS": -8.66, "DD-PBE0": -8.19, "DD-RSH-CAM": -8.24}, "electron's effective mass, in m₀": {"r²SCAN": 0.23, "TASK": 0.296, "HSE06": 0.266}, "optical permittivity ε∞": {"r²SCAN": 4.11, "DD-PBE0": 3.61}, "ions' part of the static permittivity": {"r²SCAN": 9.6}, "density, in g/cm³": {"r²SCAN": 5.62}, "mean In–O bond, in Å": {"r²SCAN": 2.156}, "mean Ga–O bond, in Å": {"r²SCAN": 1.85}, "mean Zn–O bond, in Å": {"r²SCAN": 2.009}, "mean number of bonds of In": {"r²SCAN": 5.17}, "mean number of bonds of Ga": {"r²SCAN": 4.0}, "mean number of bonds of Zn": {"r²SCAN": 4.15}, "mean number of bonds of O": {"r²SCAN": 3.68}}, "ageing_in_r²SCAN": {"trials": 324, "of_which_lowered_the_cell": 0, "lower_forms_taken": 0, "each_cell's_fall_in_energy_eV": [0.0], "like_trials_afterwards_at_random_sites": 24, "falls_of_over_0.04_eV_in_those": []}, "note_on_the_runs": "A run of the ageing, or of its test, holds dozens to hundreds of relaxations, of which only the longest gives the steps and atoms below. A figure in a warning there is one run's.", "run_times": ["anneals by molecular dynamics, and relaxations with a learned potential, and not DFT, 7 runs (156 atoms): 93 to 1,214 s each on one shared H100.", "r²SCAN relaxation of the atoms and the volume, in our DFT code (156 atoms): 9 s on one H200.", "r²SCAN relaxations that age the cell, in our DFT code, 2 runs (157 atoms): 132 to 1,219 s each on one H200.", "permittivities by perturbation theory, in r²SCAN and then DD-PBE0, in our DFT code (156 atoms): 146 s on one H200.", "single points in r²SCAN, TASK, HSE06, HISS, DD-PBE0, DD-RSH-CAM, with the search for lower states, in our DFT code (156 atoms): 154 s on one H200.", "G₀W₀ on r²SCAN, in our DFT code (156 atoms): 38 s on one H200.", "effective masses by perturbation theory, in r²SCAN, TASK and HSE06, in our DFT code (156 atoms): 30 s on one H200.", "r²SCAN relaxations that test the cell's ageing, in our DFT code (155 atoms): 85 s on one H200."]}